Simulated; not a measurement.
{"formula": "Mn2ZrF8", "space_group": "C2/m", "property": "Bader charges", "method": {"name": "r²SCAN+U (U = 1.7 eV on Mn), with Bader's analysis of the density", "program": "our DFT code", "known_error": "In our tests on over 100 crystals, our DFT code's and VASP's mean charges of an element differed by 0.01 e in the median, and by about 0.3 e at most, in perchlorates, where our DFT code's match a calculation with all the electrons."}, "notes": ["Sites are numbered by element in the order of the structure's list, and are given only where an element's atoms differ by 0.05 e or more.", "A Bader charge is not an oxidation state: in a salt it's usually smaller, and in an alloy it also counts how the atoms share the space.", "Our own script averages the atoms' charges, and gives any maximum of the density on a bond between two like atoms of a non-metal or metalloid to those atoms.", "The remaining notes are on the crystal's structure and ground state.", "In our tests on five chlorides and bromides, the gap in r²SCAN with a U was up to 1.5 eV too narrow. We have tested no fluoride, whose gap may be several eV too narrow.", "r²SCAN+U can choose the wrong magnetic order, or give one to a crystal that really has none."], "caution": "The crystal's structure or ground state is in some doubt; see the notes after the results.", "values": {"mean_charges_e": {"Mn": 1.68, "Zr": 2.9, "F": -0.78}, "charges_of_unlike_sites_e": {"F1": -0.76, "F2": -0.83, "F3": -0.77}, "mean_basin_volumes_Å3": {"Mn": 10.3, "Zr": 9.8, "F": 14.4}}, "structure": {"cell": {"a": 9.397, "b": 7.16, "c": 4.411, "beta": 101.5}, "sites": [["Mn", "4i", 0.3651, 0, 0.6869], ["Zr", "2a", 0, 0, 0], ["F", "4i", 0.1481, 0, 0.7311], ["F", "4i", 0.4059, 0, 0.2228], ["F", "8j", 0.1195, 0.2059, 0.242]], "relaxed_in": "r²SCAN+U (U = 1.7 eV on Mn)", "starting_structure": "a calculated one from the Alexandria database"}, "ground_state": {"method": "r²SCAN+U", "program": "our DFT code", "energy_above_hull_meV_per_atom": 61, "magnetic_order": "antiferromagnetic"}, "notes_on_the_results": {"notes": ["The remaining notes are on the crystal's structure and ground state.", "The crystal lies 61 meV per atom above another structure of this formula, one from our own calculations in space group I-42m."]}, "run_times": {"this_property": ["Our DFT code, r²SCAN+U single point with Bader charges (22 atoms, 144 k-points, spin-polarised): 26 s on 16 vCPUs (AMD EPYC)."]}}